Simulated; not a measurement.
{"formula": "TlMnF4", "space_group": "C2/c", "property": "magnetic ground state among collinear orders", "method": {"name": "r²SCAN+U (U = 1.7 eV on Mn)", "program": "dft", "known_error": "On oxides and halides with a U in our tests, it told rightly whether a magnet has a net moment or is an antiferromagnet in 158 of 184, missed measured ordered moments by 0.3 μB on average, and gave an order to 10 of 11 that really have none. Its competing phases and elements may have used one too. Put on one zero, their energies agreed within 0.13 meV per atom in nine of ten, but about one magnetic run in fifty ended in another state."}, "notes": ["The moments are spins alone, and a site's is that within a sphere whose radius is about 0.4 of its atom's shortest bond.", "A label such as F2 counts that element's sites, in the structure's order.", "The values with spin–orbit coupling rest on a further run, with no atom moved and the spins started along c. All the others leave it out.", "In our tests on five chlorides and bromides, the gap in r²SCAN with a U was up to 1.5 eV too narrow. We have tested no fluoride, whose gap may be several eV too narrow."], "caution": "Some of these results are doubtful; see the notes after them.", "structure": {"cell": {"a": 13.368, "b": 5.402, "c": 5.414, "beta": 111.93}, "sites": [["Tl", "4e", 0, 0.229, 0.25], ["Mn", "4c", 0.25, 0.25, 0], ["F", "8f", 0.1098, 0.3537, 0.9089], ["F", "8f", 0.2082, 0.0686, 0.6826]], "relaxed_in": "r²SCAN+U (U = 1.7 eV on Mn)", "starting_structure": "a calculated one from the Materials Project"}, "values": {"magnetic_order": "ferromagnetic", "kind_of_order_is_decided_in_this_method": false, "net_moment_μB_per_formula_unit": 4.0, "magnetisation_T": 0.51, "site_moments_μB": {"Mn": 3.29, "F2": 0.04}, "with_spin_orbit": {"sizes_of_spin_moments_μB": {"Mn": 3.29}, "net_spin_moment_μB_per_formula_unit": 4.0}, "without_it_on_the_same_k_points": {"sizes_of_spin_moments_μB": {"Mn": 3.29}, "net_spin_moment_μB_per_formula_unit": 4.0}, "list_of_orders": [{"order": "parallel spins", "energy_meV_per_magnetic_atom": 0}, {"order": "spins opposed in none of the Mn–Mn pairs at 3.82 Å, all at 6.20 Å and all at 7.21 Å", "energy_meV_per_magnetic_atom": 0.1}, {"order": "spins opposed in 1/4 of the Mn–Mn pairs at 3.82 Å, none at 6.20 Å and 1/4 at 7.21 Å", "energy_meV_per_magnetic_atom": 4.6}, {"order": "spins opposed in half of the Mn–Mn pairs at 3.82 Å, half at 6.20 Å and half at 7.21 Å", "energy_meV_per_magnetic_atom": 8.8}, {"order": "spins opposed in all of the Mn–Mn pairs at 3.82 Å, none at 6.20 Å and all at 7.21 Å", "energy_meV_per_magnetic_atom": 17.7}]}, "measured": ["Measured on TlMnF4 (phase not stated): ordered moment 3.13 μB (for Mn, 1.34 K, neutron powder diffraction)."], "ground_state": {"method": "r²SCAN+U", "program": "dft", "energy_above_hull_meV_per_atom": 0}, "notes_on_the_results": {"notes": ["By their coarse meshes of k-points, the list's energies can be several meV off.", "The magnetic order is undecided, since the lowest states are too close to rank with confidence. One of them has opposed spins and no net moment, and the values are for another. The pairs that F bridges at over 140° are Mn–F–Mn at 3.82 Å (143°).", "This is the lowest state found from ten collinear starts. The list's distances and energies, per Mn, are from rougher runs with fewer k-points, on the structure relaxed from parallel spins. With the full k-points, and relaxed only where that promised a gain, the best other state lies 0.1 meV per Mn higher. The gap depends on the order: in r²SCAN+U and on the same k-points, another state, with opposed spins and no net moment, has a gap that is 0.13 eV wider. The list leaves out further states, from +8.8 up.", "The electrons with a U may settle in several states, and this is the lowest that a search found in this cell."]}}